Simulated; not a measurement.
{"formula": "Na2CaSnAs2", "space_group": "Pmc2_1", "property": "electric field gradients and quadrupole couplings", "method": {"name": "r²SCAN+rVV10", "program": "dft", "known_error": "In our tests on 74 crystals, 83 quadrupole couplings of various elements lay typically 10% from the measured ones, and within 25% four times in five, though small ones can be far off."}, "notes": ["The gradients are for atoms at rest. Vzz is the tensor's principal value of largest size. A coupling is the size of eQVzz/h, for the isotope's tabulated quadrupole moment Q (Stone, IAEA, INDC(NDS)-0833, 2021). A site's number counts its element's sites in the structure's order.", "Spin–orbit coupling is left out, which can move the gradients at and beside Sn. In our tests it moved some heavy elements' by next to nothing, and Bi's in Bi₂Se₃ by over half."], "caution": "The crystal's structure or ground state is in some doubt; see the notes after the results.", "values": {"sites": {"Na1": {"Vzz_1e21_V_per_m2": -1.01, "asymmetry": 0.77, "isotope": "23Na", "quadrupole_coupling_size_MHz": 2.53, "highest_NQR_line_MHz": 1.38}, "Na2": {"Vzz_1e21_V_per_m2": 0.34, "asymmetry": 0.03, "isotope": "23Na", "quadrupole_coupling_size_MHz": 0.852, "highest_NQR_line_MHz": 0.426}, "Ca": {"Vzz_1e21_V_per_m2": 2.53, "asymmetry": 0.23, "isotope": "43Ca", "quadrupole_coupling_size_MHz": 2.49, "highest_NQR_line_MHz": 0.532}, "Sn": {"Vzz_1e21_V_per_m2": -14.1, "asymmetry": 0.32}, "As1": {"Vzz_1e21_V_per_m2": -15.5, "asymmetry": 0.2, "Vzz_axis": "towards a neighbouring Ca", "isotope": "75As", "quadrupole_coupling_size_MHz": 116, "highest_NQR_line_MHz": 58.5}, "As2": {"Vzz_1e21_V_per_m2": 20.9, "asymmetry": 0.15, "Vzz_axis": "towards a neighbouring Sn", "isotope": "75As", "quadrupole_coupling_size_MHz": 157, "highest_NQR_line_MHz": 78.9}}}, "structure": {"cell": {"a": 4.077, "b": 8.632, "c": 8.574}, "sites": [["Na", "2a", 0, 0.2042, 0], ["Na", "2b", 0.5, 0.0921, 0.2877], ["Ca", "2a", 0, 0.4369, 0.3949], ["Sn", "2b", 0.5, 0.2616, 0.7038], ["As", "2a", 0, 0.1282, 0.5365], ["As", "2b", 0.5, 0.4362, 0.1265]], "relaxed_in": "r²SCAN+rVV10", "starting_structure": "a calculated one from the Alexandria database"}, "ground_state": {"method": "r²SCAN+rVV10", "program": "dft", "energy_above_hull_meV_per_atom": 37, "magnetic_order": "none"}, "notes_on_the_results": {"notes": ["By Löwdin's projections, As1's p orbital along the axis of Vzz holds 1.60 electrons, and the two across it 1.25 each on average; As2's p orbital along the axis of Vzz holds 1.17 electrons, and the two across it 1.52 each on average. These counts move charge from anions to cations, so they compare only between sites with like neighbours, and to about 0.03 electron. In our tests such counts followed large changes of a gradient, but not always those of about 10%.", "The remaining notes are on the crystal's structure and ground state.", "In r²SCAN+rVV10, a gap as narrow as this crystal's is often half the real one, or less."]}, "run_times": {"this_property": ["r²SCAN+rVV10 single point with electric field gradients (12 atoms, 126 k-points): 33 s on 4 vCPUs (Intel Xeon).", "r²SCAN+rVV10 single point (12 atoms, 126 k-points): 47 s on 4 vCPUs (Intel Xeon).", "Together these used 5.3 vCPU-minutes."]}}